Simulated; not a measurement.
{"formula": "Y3Mg3Pt2Cu", "space_group": "P-62m", "property": "electron–phonon coupling and superconductivity", "method": {"name": "Harmonic phonons and their coupling to the electrons by linear response in PBEsol, with spin–orbit coupling, and then the isotropic Eliashberg equations, with an assumed μ* of 0.13, the conventional value (arXiv:cond-mat/9604124), which we take at the phonons' root mean square energy", "program": "dft", "known_error": "In our tests on 11 heavy superconductors it gave 0.4 to 3.4 times the measured transition temperatures, and typically 0.8 times."}, "notes": ["The mesh of phonons stands for a supercell 12 Å wide. The electrons' smearing of 0.4 eV, with which the phonons were calculated, can hide a weak charge-density wave. For the sums over the Fermi surface, the phonons and their coupling were interpolated onto a much denser mesh.", "Our own script gets the gap at 0 K, which is Δ and not 2Δ, from the isotropic transition by Mitrović's fit, the coherence length from that gap, and the penetration depth from λ and the plasma energy, as means over directions for a crystal without defects.", "It's in PBEsol since we don't run r²SCAN's linear response with spin–orbit coupling."], "caution": "Some of these results are doubtful; see the notes after them.", "structure": {"cell": {"a": 7.457, "c": 3.956}, "sites": [["Y", "3f", 0.4161, 0, 0], ["Mg", "3g", 0.7569, 0, 0.5], ["Pt", "2d", "1/3", "2/3", 0.5], ["Cu", "1a", 0, 0, 0]], "relaxed_in": "r²SCAN", "starting_structure": "a calculated one from the Open Quantum Materials Database"}, "values": {"electron_phonon_coupling_lambda": 0.42, "lambda_by_the_element_that_moves": {"Y": 0.17, "Mg": 0.06, "Pt": 0.14, "Cu": 0.05}, "three_lowest_branches_share_of_lambda_percent": 21, "most_strongly_coupled_share_of_the_zone_that_gives_half_of_lambda_percent": 46, "superconducting_temperature_K": 0.32, "superconducting_temperature_at_other_mu_star_K": {"0.10": 0.69, "0.16": 0.12}, "superconducting_temperature_anisotropic_K": 0.33, "superconducting_temperature_by_mcmillans_formula_K": 0.37, "superconducting_temperature_by_allen_and_dynes_formula_K": 0.38, "superconducting_gap_meV": 0.048, "london_penetration_depth_nm": 70, "coherence_length_nm": 1100, "sommerfeld_coefficient_with_phonon_enhancement_mJ_per_K2_per_mol_of_formula_units": 23, "states_of_both_spins_at_fermi_level_per_eV_per_atom": 0.76, "plasma_energy_eV": 3.4, "root_mean_square_fermi_speed_1e6_m_per_s": 0.34, "coupling_weighted_logarithmic_mean_phonon_energy_meV": 12, "coupling_weighted_root_mean_square_phonon_energy_meV": 15, "lambda_times_mean_square_phonon_energy_meV2": 95, "phonon_energy_below_which_half_of_lambda_lies_meV": 13, "highest_phonon_energy_meV": 36}, "ground_state": {"method": "r²SCAN", "program": "dft", "energy_above_hull_meV_per_atom": 0, "magnetic_order": "none"}, "notes_on_the_results": {"notes": ["The values aren't for the structure given, but for the one to which it relaxes again in PBEsol without spin–orbit coupling, where its volume is 2.6% smaller.", "The anisotropic transition temperature is from equations that let the gap vary over the Fermi surface, and follow the density of states away from the Fermi level. At a quarter of that temperature, the middle 90% of the states at the Fermi level have gaps of 0.045 to 0.056 meV, a spread of 22% of their mean. With a transition under 1 K, that spread is unsure, and isn't among the values.", "With an eighth of the points on the mesh for the Fermi surface, λ comes out within 1%, and the transition within 0.1 K. The full mesh's density of states is within 3% of the converged one. The phonons' own mesh wasn't refined. At q = (0, 0, 0.5) and q = (0.5, 0, 0.5) in the reciprocal axes of the cell that is given, where a distortion would double the primitive cell, the phonons are merely interpolated, so an instability there could be missed."]}, "run_times": {"this_property": ["PBEsol single point, 2 runs (9 atoms): 12 s (54 k-points) and 22 s (637 k-points) on 4 vCPUs (Intel Xeon).", "PBEsol relaxation (9 atoms, 250 k-points, 6 steps): 14 s on 4 vCPUs (Intel Xeon).", "PBEsol relaxation (9 atoms, 637 k-points, 5 steps): 21 s on 16 vCPUs (Intel Xeon).", "PBEsol+SOC DFPT electron–phonon coupling with its ground state, Boltzmann resistivity and Eliashberg equations (9 atoms, 324 k-points, 12-point q-mesh, 6,144-point fine k- and q-mesh): 29 min on 60 vCPUs (Intel Xeon).", "Together these used 30 vCPU-hours."]}}